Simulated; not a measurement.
{"formula": "Zn2TeSe", "space_group": "P-4m2", "property": "point defect", "of": {"defect": "Se on Te's site"}, "method": {"name": "DD-RSH-CAM supercell at one k-point, with the atoms held where r²SCAN+rVV10 left them after a search in PBEsol, and corrected for its size", "program": "VASP 6.6.1, with our DFT code for the band gap and the permittivities, and pydefect 0.10.1 for the correction", "known_error": "This sort of defect wasn't checked systematically, but donors' levels deeper than 0.1 eV were 0.4 eV from measured ones on average, and anion vacancies' 0.2 eV."}, "notes": ["Charges from +2 to −2 were calculated, in a supercell of 48 atoms whose images lie 11.0 Å apart. There, at one mean-value k-point, away from Γ, VASP relaxed eleven defect structures with PBEsol, and then, with r²SCAN+rVV10, the best at each charge that the defect held. A relaxation stops, often at its first step in the second functional, once it is predicted to gain under 4 meV more in the first or 8 meV in the second, and that gain is counted. One that runs out of steps may have up to 50 meV left. The size correction (after Kumagai and Oba) uses a static permittivity of 9.9 to 10.1 by axis.", "An electron that might trap itself beside it wasn't sought. Only the nearest neighbours are listed, so longer bonds may be left out.", "The remaining notes are on the crystal's structure and ground state.", "The gap in r²SCAN+rVV10 is typically 20 to 30% too narrow, by our tests.", "With spin–orbit coupling a gap in r²SCAN+rVV10 is usually too narrow, so it needn't be nearer the real one than the gap without."], "caution": "The crystal's structure or ground state is in some doubt; see the notes after the results.", "structure": {"cell": {"a": 4.152, "c": 5.847}, "sites": [["Zn", "2g", 0, 0.5, 0.2686], ["Te", "1a", 0, 0, 0], ["Se", "1c", 0.5, 0.5, 0.5]], "relaxed_in": "r²SCAN+rVV10", "starting_structure": "an ordered model of a disordered alloy, made by putting other elements into a structure from the Materials Project or the Crystallography Open Database and relaxing it with the learned potential PET-OMat"}, "values": {"host_band_gap_eV": 2.43, "stable_charges": [0], "transition_levels": []}, "ground_state": {"method": "r²SCAN+rVV10", "program": "our DFT code", "energy_above_hull_meV_per_atom": 25, "magnetic_order": "none"}, "repeats": [{"of": "the study of a defect in DD-RSH-CAM", "report": ["Our DFT code repeated one DD-RSH-CAM run for each charge that counts, on the structure that was picked from VASP's runs, with its own PAW files. Counting from the valence-band top, it has no level in the gap. VASP's values are in brackets. The gap, the step from the supercell's k-point to the true valence-band top and the permittivity weren't repeated. Our DFT code's orbitals weren't examined, so VASP's runs decide which states count.", "VASP finds no donor level, and the states that our DFT code repeated give none. VASP finds no acceptor level, and the states that our DFT code repeated give none."], "run_times": {"this_calculation": ["Our DFT code, DD-RSH-CAM single point, 2 runs (48 atoms, 1 k-point): 4.1 to 4.2 min each on 16 vCPUs (AMD EPYC).", "Our DFT code, r²SCAN+rVV10 single point with band energies (4 atoms, 245 k-points, bands at 26 k-points): 8 s on 4 vCPUs (AMD EPYC).", "Together these used 2.2 vCPU-hours."]}}], "notes_on_the_results": {"notes": ["VASP then ran DD-RSH-CAM on one of the defect's structures and on the perfect cell, with the atoms held. Those are the states that were stable in r²SCAN or might become so, and the hybrid hasn't tested any other charge. The valence-band top is the perfect cell's highest level, moved by r²SCAN's step from its k-point to the true top, and the gap of 2.4 eV is DD-RSH-CAM's by our DFT code. These values leave out spin–orbit coupling, which narrows the ground state's gap by 0.23 eV. DD-RSH-CAM's share of exact exchange falls from 100% at short range to 14% at long range, which is the inverse of the crystal's electronic permittivity, and is half way between at 0.4 Å.", "The defect is neutral at every Fermi level, with no level found in the gap. No positive state was found to be stable in the gap. No negative state was found to be stable in the gap.", "Counting from the valence-band top, the study from r²SCAN+rVV10's energies, in HSE06's gap of 2.0 eV, has no level in the gap.", "At a charge of 0, it has 4 Zn at 2.47 Å, where Te had 4 Zn at 2.60 Å.", "The remaining notes are on the crystal's structure and ground state.", "Another structure of this formula, one from Alexandria in space group I-42d, lies 11 meV per atom below the crystal."]}, "run_times": {"this_property": ["Our DFT code, r²SCAN DFPT permittivity and Born charges with their ground state (4 atoms, 216 k-points, 1,000-point k-mesh for the density and further k-points of its own for the field's response): 64 s on 4 vCPUs (AMD EPYC).", "Our DFT code, RPA@r²SCAN dielectric matrix at one q-point with its ground state (4 atoms, 4 k-points, 905 empty bands, 150 eV screening cutoff): 8 s on 16 vCPUs (AMD EPYC).", "Our DFT code, DD-RSH-CAM single point (4 atoms, 245 k-points): 20 s on 16 vCPUs (AMD EPYC).", "Our DFT code, DD-RSH-CAM's screened stand-in single point with band energies (4 atoms, 245 k-points, bands at 2 k-points): 50 s on 16 vCPUs (AMD EPYC).", "Our DFT code, r²SCAN single point, 2 runs (4 atoms): 8 s (96 k-points) and 14 s (392 k-points) on 4 vCPUs (Intel Xeon).", "Our DFT code, r²SCAN single point with band energies, 3 runs (4 atoms): from 7 s (96 k-points, bands at 3 k-points) to 19 s (96 k-points, bands at 78 k-points) on 4 vCPUs (Intel Xeon), summing to 35 s.", "Our DFT code, HSE06 single point with band energies (4 atoms, 108 k-points, bands at 1 k-point): 13 s on 16 vCPUs (AMD EPYC).", "Our DFT code, r²SCAN DFPT Γ-point phonons, permittivity and Born charges with their ground state (4 atoms, 150 k-points, 968-point k-mesh for the density and further k-points of its own for the field's response): 1.9 min on 4 vCPUs (Intel Xeon).", "pydefect, finite-size charge corrections, 10 runs: 2 to 4 s each on 4 vCPUs (Intel Xeon), summing to 24 s.", "Its runs, timed or not, include those on the perfect crystal, and the semilocal search for the defect's structures."]}}